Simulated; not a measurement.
{"step": "Cu(C2H5)* → Cu(C2H4)* + H*", "face": "η₂-CuAl(001)", "about": "Part of a network of reactions for the thermal atomic layer deposition of CuAl on itself. The slab was cut from the crystal at rev-vdW-DF2's lattice (a = 12.064, b = 4.085, c = 6.914 Å), and is 11.3 Å thick, with its lowest 70% of atoms held and Al and Cu outermost. That cell is monoclinic, with β = 124.9°. In rev-vdW-DF2 it had the lowest surface energy of 43 endings of 6 low-index faces that aren't polar, each in its smallest cell, at chemical potentials midway between those of the film's equilibria with its two neighbouring solids. In rev-vdW-DF2's tests of this slab with Cl, CO and an adatom, a finer k-mesh than the energies' moved an energy of adsorption by up to 0.02 eV (1.6%), a wider cell (where the site was the same) by 0.01 eV (1.1%), and more held layers by 0.05 eV (3.6%), where the percentages are of those energies' mean size. The film is taken to be this form of the crystal, though it may grow in another, or be amorphous.", "method": "Plane-wave PAW DFT in our DFT code. rev-vdW-DF2 made the structures and vibrations, from starts that learned potentials proposed, and r²SCAN+rVV10, optB88-vdW and RPBE are single points on those structures. optB88-vdW is close kin to rev-vdW-DF2, so their agreement shows little, and RPBE has no dispersion, so it binds large fragments too weakly. A star marks what is adsorbed. Each fragment is alone in its cell on a clean face, where a film that grows is crowded and rough. Energies are electronic, with no zero-point energy unless they say so. The slab is Al60Cu55, with its lowest 80 atoms held, in a cell of 1.23 nm² by 27.5 Å, with a dipole correction. Its k-mesh is 2×2 shifted for structures and 3×3 shifted for energies, which are extrapolated from a Gaussian smearing of 0.2 eV. Each energy had a search for lower electronic states. rev-vdW-DF2's also tested for a magnet, and the other methods have spin only where it found one. Wavenumbers are with the slab held still, so by the reduced mass the stretch of a bond to one of its atoms is too low, by up to about half where that atom is much the lighter. Reactants and products are each at their lowest found, and apart, from runs that aren't among those timed here. Atoms count as bonded within 1.22 times the sum of their covalent radii plus 0.1 Å, and hollows of different stacking aren't told apart.", "search": "The learned potential PET-MAD began 18 scans and 40 guesses with the bonds half made, and refined the lowest, which it also tried at 24 other places. Another learned potential climbed from 32 copies of the lowest tops. DFT tried 4 of the lowest paths, and a lower one may exist. Moves between sites and conformers are taken to be faster than the step. One calculator jumped between all these structures, which is the likely cause of any warning on its trajectory's energy.", "known_errors": ["Against 15 barriers of small molecules on Ru, Rh, Ir and NiAl, derived from measurements (three are those of functionals that match molecular beams, one of them RPBE), the mean absolute error was 0.41 eV (46% of the mean size) in rev-vdW-DF2, 0.50 (55%) in r²SCAN+rVV10, 0.35 (39%) in optB88-vdW and 0.16 (18%) in RPBE. On average rev-vdW-DF2 put the 7 from the gas 0.56 eV (77%) too low, the 5 splittings on the surface 0.29 eV (31%) too low and the 3 recombinations 0.28 eV (22%) too high. In rev-vdW-DF2, 29 differences between them of over 0.2 eV (0.87 on average) were 58% off, and 86% had the right sign. So rev-vdW-DF2 missed our pass mark (0.2 eV and 25%, with differences under 50% off and 85% right in sign). RPBE met it. Trends between faces are barely tested. No measured case had a halogen, a precursor or a large ligand, or was on Mo or a silicide.", "In all 26 whole reactions that were checked against tabulated enthalpies (of metal halides, carbonyls and RuO₄), all four methods put the way from the gaseous precursor to the film too far uphill, by a mean 1.6 to 1.9 eV a molecule (47% to 57% of the mean size). Their spread doesn't show this error, and how it's shared among the steps is unknown.", "A random 162 steps were searched again on PET-MAD alone, about three times as hard and from another seed. In rev-vdW-DF2 its top was over 0.1 eV lower (about 14% of a typical barrier) in 24, and that much higher in 11. Only 10 of the lower ones were converged saddles that lead to the products, and those were at most 0.5 eV lower.", "As a test of the program alone, VASP made r²SCAN+rVV10 single points on the same structures for 1099 steps of smaller fragments without spin. Its barriers differed from our DFT code's by a mean 0.004 eV (0.6% of their mean size), and by at most 0.03."], "outcome": "The top is a saddle that was converged on DFT's forces, with a negative curvature along its mode. DFT relaxations from its two sides gave the structures before and after it. Those could stop at 0.05 eV/Å, so either may be a shelf and no true minimum.", "top_above_the_reactants_eV": {"rev-vdW-DF2": 0.97, "r²SCAN+rVV10": 0.91, "optB88-vdW": 1.04, "RPBE": 0.93, "range": "0.13 eV, 14% of their mean size (0.13 eV without RPBE)"}, "reaction_energy_eV": {"rev-vdW-DF2": 0.35, "r²SCAN+rVV10": 0.37, "optB88-vdW": 0.3, "RPBE": 0.48, "range": "0.18 eV, 48% of their mean size (0.07 eV without RPBE)", "signs": "agree"}, "rates": {"about": "By transition-state theory, at kT/h over the highest in free energy of the top and the two sides, with no tunnelling, diffusion or count of equivalent paths. Where two fragments meet, a constant is per site, and is to be multiplied by both coverages. The adsorbate's atoms vibrate harmonically on a rigid slab, with imaginary modes and those under 50 cm⁻¹ raised to that, which understates the entropy of what is loosely bound.", "°C": [200, 300, 400], "forward": {"rev-vdW-DF2_zero_point_change_to_the_top_eV": -0.11, "rev-vdW-DF2_prefactor_over_the_top_at_300_°C_per_s": "9.5e+12", "log10_rate_constant_per_s": {"rev-vdW-DF2": [3.8, 5.5, 6.6], "r²SCAN+rVV10": [4.4, 6.0, 7.0], "optB88-vdW": [3.1, 4.8, 6.1], "RPBE": [4.2, 5.8, 6.9], "range": [1.3, 1.2, 0.9], "range_without_RPBE": [1.3, 1.2, 0.9]}}, "backward": {"rev-vdW-DF2_zero_point_change_to_the_top_eV": 0.03, "rev-vdW-DF2_prefactor_over_the_top_at_300_°C_per_s": "4.7e+13", "log10_rate_constant_per_s": {"rev-vdW-DF2": [6.7, 8.0, 8.8], "r²SCAN+rVV10": [7.5, 8.6, 9.4], "optB88-vdW": [5.5, 7.0, 8.0], "RPBE": [8.6, 9.5, 10.1], "range": [3.1, 2.5, 2.1], "range_without_RPBE": [2.0, 1.6, 1.4]}}}, "in_rev-vdW-DF2": {"apart": {"Cu(C2H5)*": "Cu to 3 Al and 2 Cu; C to 1 Al", "Cu(C2H4)*": "Cu to 3 Al and 2 Cu; C to 1 Al (×2)", "H*": "H to 1 Al"}, "along_the_path": {"before": {"eV_against_the_top_on_the_structures_mesh": -0.65, "parting_C5–H6_Å": 1.1, "bonded": "Cu to 3 Al and 2 Cu; C to 1 Al"}, "top": {"eV_against_the_top_on_the_structures_mesh": 0.0, "parting_C5–H6_Å": 1.48, "bonded": "Cu to 3 Al and 2 Cu"}, "after": {"eV_against_the_top_on_the_structures_mesh": -0.58, "parting_C5–H6_Å": 2.68, "bonded": "Cu to 3 Al and 2 Cu; H to 1 Al"}}, "at_the_top": {"bonds_to_the_slab_Å": {"Cu1–Al(s)": [2.44, 2.5, 2.81], "Cu1–Cu(s)": [2.5, 2.55]}, "own_bonds_Å": {"Cu1–C2": 2.01, "C2–H3": 1.09, "C2–H4": 1.09, "Cu1–C5": 2.13, "C2–C5": 1.44, "Cu1–H6": 1.67, "C5–H7": 1.09, "C5–H8": 1.09}, "bader_charge_e": -0.68, "bader_charges_e": {"Cu1": -0.34, "C2": -0.18, "H3": 0.03, "H4": 0.03, "C5": -0.09, "H6": -0.24, "H7": 0.05, "H8": 0.05}, "work_function_eV": {"clean": 4.09, "with_it": 3.76}, "d_band_centre_of_the_bonded_atoms_when_clean_eV": -3.59, "largest_move_of_a_slab_atom_Å": 0.13, "wavenumbers_cm-1": "921i 55 68 82 122 137 156 378 488 496 694 810 838 1057 1088 1181 1214 1402 1434 1497 2999 3043 3079 3128", "structure_Å": "Cu1 0.00 0.00 1.26; C2 -0.13 0.97 3.01; H3 -1.03 0.66 3.55; H4 -0.02 2.05 2.88; C5 1.05 0.15 3.10; H6 1.35 -0.70 1.93; H7 1.03 -0.71 3.78; H8 2.02 0.66 3.06; Cu(s) 0.02 0.02 -1.24; Al(s) 1.23 2.11 -0.13; Cu(s) -1.11 -1.88 -0.06; Al(s) 1.41 -1.70 0.09; Al(s) -2.12 0.42 0.13"}}, "run_times": ["a search for a fragment's poses with the learned potential PET-MAD (123 atoms): 1,081 s on 16 vCPUs (AMD EPYC).", "a search for a step's saddles with the learned potential PET-MAD (123 atoms): 1,264 s on 16 vCPUs (AMD EPYC).", "rev-vdW-DF2 search for a saddle and its ends in our DFT code, with the learned potential PET-MAD choosing the steps, 2 runs (123 atoms): 862 to 1,620 s each on 16 vCPUs (AMD EPYC, Intel Xeon).", "rev-vdW-DF2 relaxation of a slab in our DFT code (115 atoms): 109 s on 16 vCPUs (Intel Xeon).", "rev-vdW-DF2 single point on a slab in our DFT code, with a search for lower electronic states, 3 runs (115 to 123 atoms): 61 to 696 s each on 16 vCPUs (Intel Xeon).", "r²SCAN+rVV10 single point on a slab in our DFT code, with a search for lower electronic states, 2 runs (115 to 123 atoms): 171 to 741 s each on 16 vCPUs (AMD EPYC, Intel Xeon).", "optB88-vdW single point on a slab in our DFT code, with a search for lower electronic states, 2 runs (115 to 123 atoms): 115 to 266 s each on 16 vCPUs (Intel Xeon).", "RPBE single point on a slab in our DFT code, with a search for lower electronic states, 2 runs (115 to 123 atoms): 43 to 51 s each on 16 vCPUs (AMD EPYC).", "searches for saddles and their ends with a learned potential, and not DFT (123 atoms): 20 s on one shared H100.", "rev-vdW-DF2 force constants of an adsorbate by finite differences in our DFT code, 2 runs (123 atoms): 491 to 842 s each on 16 vCPUs (Intel Xeon)."]}